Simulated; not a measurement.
{"property": "formation energy and charge levels of a defect in a 2D semiconductor or insulator", "host": "monolayer PtSe₂ (1T)", "formula": "PtSe2", "defect": "Ru on a site of Se", "symbol": "Ru_Se", "series": ["Atoms on a site of Se, in monolayer PtSe₂, with what is put in changing", "Monolayers with Ru on the site of an anion, with the host changing"], "method": "Plane-wave PAW DFT in our DFT code, on a free-standing monolayer that repeats only in its plane, with no symmetry and no vibrations. r²SCAN+rVV10 made 70 rough relaxations in a cell of 36 sites at one k-point, from different sites, remade bonds, random moves and net spins, and from the lowest neutral shapes among 120 relaxations in a learned potential. The search had no starts from the learned potential PET-MAD. In 3,051 other cases its starts gave a neutral form over 0.1 eV (4% of a typical gap) below the other first starts' in 1.0%, and such a form of another defect in 2.4%. That test covered only neutral states. r²SCAN+rVV10 relaxed the lowest few at each charge in the main cell of 75 sites at Γ, and HSE06, which has no dispersion here, relaxed the lowest few of those, and each charge's shape at the next. r²SCAN+rVV10 also tried HSE06's lowest. rev-vdW-DF2 relaxed only r²SCAN+rVV10's lowest, or failing that HSE06's. Each of these three functionals has its own lattice, which is held. Forces were brought under 0.025 eV/Å. The charges from −2 to +2 were tried. The screened hybrid is a single point on HSE06's structure. It is r²SCAN with a share of exact exchange that follows the sheet's calculated screening, from 6% at short range to 100% at long range. Spin–orbit coupling is only in the values that name it, which are single points with any moment along the normal. Each listed charge's lowest state in the main cell was tested by our DFT code's search for lower electronic states. A charged cell is corrected to a lone defect by our own form of the dielectric-slab correction (after Komsa and others, Phys. Rev. X 4, 031044), with r²SCAN+rVV10's static polarisabilities and the far atoms' potentials. The large cell has 192 sites.", "lab_check_and_known_error": "This kind missed its lab check for levels, sites and ionisation energies, and passed it for the type of doping. The levels were measured by tunnelling in Mo and W dichalcogenides on substrates, while these sheets are free, and are themselves uncertain by 0.1 to 0.35 eV. With spin–orbit shifts added, HSE06's one-electron levels missed 21 measured depths by 0.30 eV on average (14% of the gap, against a mark of 10%), mostly by being shallower, and ordered 87% of clearly different pairs rightly. Its charge transition levels missed 12 by 0.29 eV (15%), the screened hybrid's by 0.27 (14%), and both ordered only 55% rightly. HSE06 had the measured type of doping in 24 of 26 cases, and the site, shape or spin in 10 of 14, some of them measured on thicker crystals, and two hosts' ionisation energies missed by 3% on average. Before doubtful measurements were set aside those were 25 of 29, 10 of 15 and, for three hosts, 6%. No formation energy was checked against a measurement. In r²SCAN+rVV10, and mostly in Mo and W dichalcogenides, a cell about twice as large moved formation energies and levels by 0.02 eV on average (under 1% of the mean energy or gap), though a shallow carrier's can move by 0.2. In that functional VASP repeated 49 formation energies to 0.02 eV on average (0.7% of their mean size), and 99 levels to under 0.01 eV (0.3% of the gap). In 59 cases from across this kind, a search with three times the starts found an HSE06 state that was over 0.1 eV lower (4% of a typical gap) at 10 of 195 charges, by up to 0.85 eV, though at none in a Mo or W dichalcogenide.", "definitions": "A defect counts as named while its guests stay near their sites and no other atom leaves its own by most of a bond. Other defects of the same atoms, such as swaps, weren't searched in full. Charge transition levels are thermodynamic, between the lowest shapes and spins found at each charge, and include the weakly screened energy of charging a sheet in vacuum. Of the band gaps, only the screened hybrid's and G₀W₀'s have that energy too, so a level just beyond another method's edge (a negative depth) can be inside a free sheet's gap. The screened hybrid's depths can be a few tenths of an eV too large, as its gap is mostly wider than G₀W₀'s and lacks spin–orbit coupling. A substrate or a dielectric would narrow the gap, and make donors and acceptors shallower. A carrier spreads over the cell if its mean weight on the outer half of the atoms is over 60% of that on all. A charge that is only such a carrier isn't counted, and a method that doesn't hold a charge has no value for its levels. A defect that is positive at mid-gap acts as a donor, and one that is negative as an acceptor, while a neutral one may still be a deep trap. There two charges are given where a level lies within 0.1 eV, and a neutral defect's spread carrier counts as given up. The screening length is 2π times the in-plane polarisability. One-electron levels are Kohn–Sham eigenvalues above that method's valence band, aligned by the far atoms with no charge correction. They're among the ten bands on either side of the last filled one, less those that spread over the cell. Without spin or spin–orbit coupling each holds two electrons. HSE06's solid reservoirs have r²SCAN+rVV10's cells, which are scaled to its own minimum unless they hold layers, chains or molecules. In a limit that is rich in one of the host's elements, the monolayer sets the other's, and no further compound is considered. A method in which the monolayer is unstable against its elements has no such limits. Heights count from the bent sheet, and nearest atoms are in Å from the defect's middle, with z along the normal. Moments are Hirshfeld's. A small v is a vacancy.", "notes": ["HSE06 suits metals poorly, so its formation energies that rest on metallic Pt are less sure, though the levels don't rest on that. In HSE06, r²SCAN+rVV10 and rev-vdW-DF2 that metal has a cohesion of about 4.9, 6.1 and 5.9 eV an atom.", "HSE06 suits metals poorly, so its formation energies that rest on metallic Ru are less sure, though the levels don't rest on that. In HSE06, r²SCAN+rVV10 and rev-vdW-DF2 that metal has a cohesion of about 5.3, 6.7 and 7.2 eV an atom.", "At the charge +2, HSE06 didn't hold a further hole at the defect.", "At the charge -2, HSE06 didn't hold a further electron at the defect.", "In HSE06 the charge -1 is stable over less than 0.15 eV, which is within the method's error."], "host_values": {"lattice_constants_Å": {"HSE06": [3.692], "r²SCAN+rVV10": [3.684], "rev-vdW-DF2": [3.719]}, "bonds_in_HSE06_Å": {"Pt–Se": [2.5]}, "band_gap_eV": {"HSE06": 1.98, "screened hybrid": 2.47, "r²SCAN+rVV10": 1.57, "rev-vdW-DF2": 1.3, "r²SCAN+rVV10 with spin–orbit coupling": 1.4, "G₀W₀ from r²SCAN, on HSE06's structure": 2.35}, "valence_band_from_the_vacuum_eV": {"HSE06": -6.13, "screened hybrid": -6.44, "r²SCAN+rVV10": -5.95, "rev-vdW-DF2": -5.86, "r²SCAN+rVV10 with spin–orbit coupling": -5.75}, "static_screening_length_in_r²SCAN+rVV10_Å": 45.9, "formation_energy_eV_per_formula_unit": {"HSE06": -1.55, "r²SCAN+rVV10": -1.06, "rev-vdW-DF2": -0.88}}, "formation_energy_when_neutral_eV": {"caution": "Some of these results are doubtful; see the notes after them.", "from hcp Ru and solid Se (P3_121)": {"HSE06": 3.01, "r²SCAN+rVV10": 3.48, "rev-vdW-DF2": 3.79, "r²SCAN+rVV10 in the large cell": 3.63}, "on the two limits": "They are lower bounds, since a guest's own compounds with the host's elements may form first, which can raise them by several eV.", "Pt-rich, with Ru from hcp Ru": {"HSE06": 2.23, "r²SCAN+rVV10": 2.95, "rev-vdW-DF2": 3.35}, "Se-rich, with Ru from hcp Ru": {"HSE06": 3.01, "r²SCAN+rVV10": 3.48, "rev-vdW-DF2": 3.79}, "notes_on_the_results": {"caution": ["The defect overlaps its images, so this value depends on the cell's size. In r²SCAN+rVV10 it moves by +0.21 eV from Γ to the zone's boundary."]}}, "charge_with_the_Fermi_level_at_mid_gap": {"HSE06": "0", "screened hybrid": "0", "r²SCAN+rVV10": "0", "rev-vdW-DF2": "0"}, "charges_stable_within_the_gap": {"HSE06": [1, 0, -1], "screened hybrid": [1, 0, -1]}, "charge_transition_levels": [{"transition": "(+1/0)", "from_the_vacuum_eV": {"HSE06": -5.9, "screened hybrid": -5.87, "r²SCAN+rVV10": -5.79, "rev-vdW-DF2": -5.76, "r²SCAN+rVV10 with spin–orbit coupling": -5.79, "r²SCAN+rVV10 in the large cell": -5.8}, "above_the_valence_band_eV": {"HSE06": 0.23, "screened hybrid": 0.57, "r²SCAN+rVV10": 0.16, "rev-vdW-DF2": 0.1, "r²SCAN+rVV10 with spin–orbit coupling": -0.04, "r²SCAN+rVV10 in the large cell": 0.15}, "below_the_conduction_band_eV": {"HSE06": 1.75, "screened hybrid": 1.9, "r²SCAN+rVV10": 1.42, "rev-vdW-DF2": 1.21, "r²SCAN+rVV10 with spin–orbit coupling": 1.43, "r²SCAN+rVV10 in the large cell": 1.43}}, {"transition": "(0/-1)", "from_the_vacuum_eV": {"HSE06": -4.25, "screened hybrid": -4.21, "r²SCAN+rVV10": -4.22, "rev-vdW-DF2": -4.48, "r²SCAN+rVV10 with spin–orbit coupling": -4.22, "r²SCAN+rVV10 in the large cell": -4.21}, "above_the_valence_band_eV": {"HSE06": 1.89, "screened hybrid": 2.23, "r²SCAN+rVV10": 1.73, "rev-vdW-DF2": 1.38, "r²SCAN+rVV10 with spin–orbit coupling": 1.53, "r²SCAN+rVV10 in the large cell": 1.74}, "below_the_conduction_band_eV": {"HSE06": 0.09, "screened hybrid": 0.24, "r²SCAN+rVV10": -0.16, "rev-vdW-DF2": -0.07, "r²SCAN+rVV10 with spin–orbit coupling": -0.13, "r²SCAN+rVV10 in the large cell": -0.17}}], "agreement_of_the_methods": "HSE06, r²SCAN+rVV10 and rev-vdW-DF2 agree on the sign of the formation energy from the elements, and span 0.78 eV, or 21% of the largest. HSE06, screened hybrid, r²SCAN+rVV10 and rev-vdW-DF2 agree on its charge at mid-gap. From the vacuum, the 4 functionals' (+1/0) levels span 0.14 eV, or 7% of HSE06's gap. From the vacuum, the 4 functionals' (0/-1) levels span 0.27 eV, or 14% of HSE06's gap.", "states": [{"charge": 1, "method": "HSE06", "net_spin_μB": 3, "structure": "One Ru lies on a site of Se, with 3 Pt at 2.52 Å.", "largest_moments_μB": ["Ru 2.84", "Pt 0.08", "Pt 0.08", "Pt 0.08", "Se -0.06", "Se -0.06", "Se -0.06"], "Bader_charges_e": ["Ru +0.63"], "one_electron_levels_in_the_gap_eV": {"HSE06": ["1.62 (×2): up, empty, 52% on Se, 34% on Pt, 14% on Ru", "1.25: down, empty, 78% on Ru, 12% on Pt, 10% on Se", "1.44 (×2): down, empty, 78% on Ru, 11% on Pt, 11% on Se", "1.86 (×2): down, empty, 46% on Se, 34% on Pt, 20% on Ru"], "r²SCAN+rVV10 with spin–orbit coupling": ["0.33: empty", "0.62: empty", "0.68: empty", "1.09: empty", "1.24: empty", "1.32: empty"]}, "charge_correction_eV": 0.77, "nearest_atoms": ["Ru 0.00 0.00 1.28", "Pt 0.00 -2.14 -0.05", "Pt -1.86 1.07 -0.05", "Pt 1.86 1.07 -0.05", "Se 1.85 -1.06 -1.34", "Se -1.85 -1.07 -1.34", "Se 0.00 2.13 -1.34", "Se -1.83 3.17 1.29", "Se 1.83 -3.17 1.29", "Se 3.66 0.00 1.29", "Se -1.83 -3.17 1.29", "Se 1.83 3.17 1.29", "Se -3.66 0.00 1.29"]}, {"charge": 0, "method": "HSE06", "net_spin_μB": 2, "structure": "One Ru lies on a site of Se, with 3 Pt at 2.53 Å.", "largest_moments_μB": ["Ru 2.16", "Se -0.08", "Se -0.08", "Se -0.08"], "Bader_charges_e": ["Ru +0.47"], "one_electron_levels_in_the_gap_eV": {"HSE06": ["0.13: up, filled, 71% on Se, 17% on Pt, 12% on Ru", "0.18: down, filled, 55% on Se, 29% on Ru, 16% on Pt"], "r²SCAN+rVV10 with spin–orbit coupling": ["0.02: filled", "0.35: filled", "1.35 (×2): empty"]}, "nearest_atoms": ["Ru 0.00 0.00 1.26", "Pt 1.86 1.07 -0.07", "Pt -1.86 1.07 -0.07", "Pt 0.00 -2.15 -0.07", "Se 1.83 -1.06 -1.34", "Se 0.00 2.12 -1.34", "Se -1.84 -1.06 -1.33", "Se 1.83 3.17 1.27", "Se -1.83 3.17 1.27", "Se 3.66 0.00 1.27", "Se -3.66 0.00 1.27", "Se 1.83 -3.17 1.28", "Se -1.83 -3.17 1.28"]}, {"charge": -1, "method": "HSE06", "net_spin_μB": 1, "structure": "One Ru lies on a site of Se, with 3 Pt at 2.54 Å.", "largest_moments_μB": ["Ru 1.32", "Se -0.06", "Se -0.06", "Se -0.06"], "Bader_charges_e": ["Ru +0.36"], "one_electron_levels_in_the_gap_eV": {"HSE06": ["0.07 (×2): up, filled, 72% on Ru, 15% on Se, 13% on Pt", "0.29: up, filled, 71% on Se, 19% on Pt, 10% on Ru", "0.10 (×2): down, filled, 70% on Se, 17% on Ru, 13% on Pt", "0.17: down, filled, 75% on Se, 19% on Pt, 6% on Ru", "0.60 (×2): down, filled, 75% on Ru, 12% on Pt, 12% on Se"], "r²SCAN+rVV10 with spin–orbit coupling": ["0.04: filled", "0.12: filled", "0.44: filled", "0.50: filled", "0.92: filled", "1.00: filled"]}, "charge_correction_eV": 0.72, "nearest_atoms": ["Ru 0.00 0.00 1.25", "Pt 0.00 -2.15 -0.10", "Pt -1.86 1.08 -0.10", "Pt 1.86 1.07 -0.10", "Se 1.83 -1.06 -1.34", "Se 0.00 2.11 -1.34", "Se -1.83 -1.06 -1.34", "Se -1.83 3.16 1.25", "Se 1.82 -3.17 1.25", "Se 3.65 0.00 1.25", "Se 1.83 3.16 1.25", "Se -1.82 -3.17 1.25", "Se -3.65 0.00 1.25"], "next_states_found": [{"higher_by_eV": {"HSE06": 0.15}, "net_spin_μB": 3, "structure": "One Ru lies on a site of Se, with 3 Pt at 2.55 Å."}]}], "run_times": ["r²SCAN+rVV10 single point in our DFT code (36 atoms): 16 s on 4 vCPUs (AMD EPYC).", "r²SCAN+rVV10 rough relaxations of the search, up to eight in turn, in our DFT code, 19 runs (36 atoms): 64 to 2,381 s each on 4 vCPUs (AMD EPYC 9755).", "relaxations with a learned potential, and not DFT (36 atoms): 6 s on one shared H100.", "r²SCAN+rVV10 single point in our DFT code, 5 runs (75 atoms): 33 to 272 s each on 16 vCPUs (AMD EPYC, AMD EPYC 9755, Intel Xeon 6975P-C).", "r²SCAN+rVV10 relaxation in our DFT code, 11 runs (75 atoms): 145 to 643 s each on 16 vCPUs (AMD EPYC 9755, Intel Xeon 6975P-C).", "HSE06 single point in our DFT code (75 atoms): 15 s on one H200.", "HSE06 relaxation in our DFT code, 8 runs (75 atoms): 12 to 44 s each on one H100.", "HSE06 search for a lower electronic state in our DFT code, 3 runs (75 atoms): 30 to 46 s each on one H100.", "r²SCAN+rVV10 search for a lower electronic state in our DFT code, 3 runs (75 atoms): 443 to 832 s each on 16 vCPUs (AMD EPYC 9755).", "screened hybrid single point in our DFT code (75 atoms): 23 s on one H200.", "screened hybrid single point with a search for a lower electronic state in our DFT code, 3 runs (75 atoms): 91 to 132 s each on one H100.", "rev-vdW-DF2 single point in our DFT code (75 atoms): 21 s on 16 vCPUs (AMD EPYC).", "rev-vdW-DF2 relaxation with a search for a lower electronic state in our DFT code, 3 runs (75 atoms): 243 to 412 s each on 16 vCPUs (AMD EPYC 9755).", "r²SCAN+rVV10 spin–orbit single point in our DFT code (75 atoms): 12 s on one H100.", "r²SCAN+rVV10 spin–orbit single point with a search for a lower electronic state in our DFT code, 3 runs (75 atoms): 36 to 43 s each on one H100.", "r²SCAN+rVV10 single point in our DFT code (192 atoms): 16 s on one H200.", "r²SCAN+rVV10 relaxation in our DFT code, 3 runs (192 atoms): 38 to 47 s each on one H100."]}